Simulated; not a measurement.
{"formula": "LaAuZn2Ge", "space_group": "I4mm", "property": "electric field gradients and quadrupole couplings", "method": {"name": "r²SCAN", "program": "dft", "known_error": "These runs use's own PAW data, which differ from the ground state's."}, "notes": ["The gradients are for atoms at rest. Vzz is the tensor's principal value of largest size. A coupling is the size of eQVzz/h, for the isotope's tabulated quadrupole moment Q (Stone, IAEA, INDC(NDS)-0833, 2021).", "Spin–orbit coupling is left out, which can move the gradients at and beside Au. In our tests it moved some heavy elements' by next to nothing, and Bi's in Bi₂Se₃ by over half."], "caution": "Some of these results are doubtful; see the notes after them.", "values": {"sites": {"La": {"Vzz_1e21_V_per_m2": 8.88, "asymmetry": 0.0, "isotope": "139La", "quadrupole_coupling_size_MHz": 44.3, "highest_NQR_line_MHz": 9.48}, "Au": {"Vzz_1e21_V_per_m2": -7.98, "asymmetry": 0.0, "Vzz_axis": "along c (towards a neighbouring Ge)", "isotope": "197Au", "quadrupole_coupling_size_MHz": 106, "highest_NQR_line_MHz": 52.8}, "Zn": {"Vzz_1e21_V_per_m2": 2.77, "asymmetry": 1.0, "isotope": "67Zn", "quadrupole_coupling_size_MHz": 8.18, "highest_NQR_line_MHz": 2.16}, "Ge": {"Vzz_1e21_V_per_m2": 5.0, "asymmetry": 0.0, "isotope": "73Ge", "quadrupole_coupling_size_MHz": 23.7, "highest_NQR_line_MHz": 3.95}}}, "structure": {"cell": {"a": 4.264, "c": 11.091}, "sites": [["La", "2a", 0, 0, 0], ["Au", "2a", 0, 0, 0.3712], ["Zn", "4b", 0, 0.5, 0.2389], ["Ge", "2a", 0, 0, 0.6027]], "relaxed_in": "r²SCAN", "starting_structure": "a guess, made by putting other elements into another crystal's structure, and relaxing or resizing it with learned potentials"}, "ground_state": {"method": "r²SCAN", "program": "dft", "energy_above_hull_meV_per_atom": 0, "magnetic_order": "none"}, "notes_on_the_results": {"notes": ["At Au, a coarser mesh of k-points changes the gradient by 12%.", "By Löwdin's projections in the DFT code, Au's d orbitals hold 9.66 electrons, and dxy + dx²−y² − (dxz + dyz)/2 − dz² is +0.03, with z along the axis of Vzz. These counts move charge from anions to cations, so they compare only between sites with like neighbours, and to about 0.03 electron. A positive imbalance makes Vzz more positive, but uneven p orbitals, which aren't counted, often outweigh it.", "The gradient at Au is less sure than the known error says. Those of linear gold(I) were 11 to 38% too small, and those of square-planar gold(III) up to 1.9 mm/s off, most of all where the measured one is near zero.", "At La, Zn and Ge, a coarser mesh of k-points may change the gradient by up to a quarter, or by 0.04 × 10²¹ V/m² where it is small.", "Where the asymmetry is near 1, Vzz's sign and axis say little."]}, "run_times": {"this_property": ["r²SCAN single point with electric field gradients (5 atoms, 4,000 k-points): 52 s on 4 vCPUs (Intel Xeon).", "r²SCAN single point with electric field gradients on a coarser k-mesh as a check (5 atoms, 1,944 k-points): 18 s on 4 vCPUs (Intel Xeon).", "r²SCAN single point (5 atoms, 864 k-points): 15 s on 4 vCPUs (AMD EPYC).", "Together these used 5.7 vCPU-minutes."]}}